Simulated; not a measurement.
{"fragment": "CH3", "formula": "CH3", "face": "ScSi(010)", "about": "Part of a network of reactions for the thermal atomic layer deposition of ScSi on itself. The slab was cut from the crystal at rev-vdW-DF2's lattice (a = 3.975, b = 9.870, c = 3.658 Å), and is 7.6 Å thick, with its lowest 50% of atoms held and Sc and Si outermost. In rev-vdW-DF2 it had the lowest surface energy of 26 endings of 9 low-index faces that aren't polar, each in its smallest cell, at chemical potentials midway between those of the film's equilibria with its two neighbouring solids. In rev-vdW-DF2's tests of this slab with Cl, CO and an adatom, a finer k-mesh than the energies' moved an energy of adsorption by up to 0.01 eV (0.6%), a wider cell (where the site was the same) by 0.007 eV (0.3%), and more held layers by 0.02 eV (1.1%), where the percentages are of those energies' mean size. Its low work function can bring the program's warning of density in the vacuum, but 7.5 Å more vacuum moved the energies of HN(CH₃)₂, CH₃ and Br by at most 0.001 eV (0.1% of their binding).", "method": "Plane-wave PAW DFT. rev-vdW-DF2 made the structures and vibrations, from starts that learned potentials proposed, and r²SCAN+rVV10, optB88-vdW and RPBE are single points on those structures. optB88-vdW is close kin to rev-vdW-DF2, so their agreement shows little, and RPBE has no dispersion, so it binds large fragments too weakly. A star marks what is adsorbed. Each fragment is alone in its cell on a clean face, where a film that grows is crowded and rough. Energies are electronic, with no zero-point energy unless they say so. The slab is Sc32Si32, with its lowest 32 atoms held, in a cell of 1.16 nm² by 22.5 Å, with a dipole correction. Its k-mesh is 2×2 shifted for structures and 3×3 for energies, which are extrapolated from a Gaussian smearing of 0.2 eV. Each energy had a search for lower electronic states. rev-vdW-DF2's also tested for a magnet, and the other methods have spin only where it found one. Free molecules and solids were relaxed in rev-vdW-DF2 too, in cells and meshes of their own, and each method has one cutoff for them and the slab. Atoms count as bonded within 1.22 times the sum of their covalent radii plus 0.1 Å, and hollows of different stacking aren't told apart. Wavenumbers are with the slab held still, so by the reduced mass the stretch of a bond to one of its atoms is too low, by up to about half where that atom is much the lighter.", "search": "The learned potential PET-MAD relaxed 32 starts, which were made by docking it at random sites. It then tried 16 changes to the lowest. Another learned potential relaxed 96 more starts. DFT relaxed 3 of the proposed structures.", "known_errors": ["Against 9 binding energies of H, O and small molecules on Ru, Rh and Ir, derived from measurements, the mean absolute error was 0.33 eV (29% of the mean size) in rev-vdW-DF2, 0.49 (43%) in r²SCAN+rVV10, 0.33 (29%) in optB88-vdW and 0.29 (25%) in RPBE. In rev-vdW-DF2, all of them were too strong. RPBE's error is mostly that of NH₃ and two alkanes, which it binds too weakly or not at all. In rev-vdW-DF2, 7 differences between them of over 0.2 eV (0.61 on average) were 25% off, and 100% had the right sign. So rev-vdW-DF2 missed our pass mark (0.2 eV and 25%, with differences under 50% off and 85% right in sign). Trends between faces are barely tested. No measured case had a halogen, a precursor or a large ligand, or was on Mo or a compound.", "A random 75 early fragments were searched again, about three times as hard and from another seed. In rev-vdW-DF2 that found a state over 0.1 eV lower (3% of a mean formation energy) in 6 of them, by at most 0.8 eV. The larger ones among them had had about 50 to 65 starts on PET-MAD, where later ones have 112."], "adsorption_energy_eV": {"reaction": "CH3(g) → CH3*", "unpaired_electrons_in_the_gas": 1, "rev-vdW-DF2": -2.32, "r²SCAN+rVV10": -2.22, "optB88-vdW": -2.34, "RPBE": -1.9, "range": "0.44 eV, 20% of their mean size (0.12 eV without RPBE)", "signs": "agree"}, "formation_energy_eV": {"reaction": "CH4(g) → CH3* + 0.5 H2(g)", "rev-vdW-DF2": 0.14, "r²SCAN+rVV10": 0.13, "optB88-vdW": 0.08, "RPBE": 0.48, "range": "0.40 eV, 193% of their mean size (0.06 eV without RPBE)", "signs": "agree"}, "desorption": {"about": "Whole, by detailed balance with an ideal gas, assuming that every collision sticks with no barrier, on 15 sites a nm². It may react sooner. The adsorbate's atoms vibrate harmonically on a rigid slab, with imaginary modes and those under 50 cm⁻¹ raised to that, which understates the entropy of what is loosely bound.", "°C": [200, 300, 400], "rev-vdW-DF2_zero_point_change_on_adsorbing_eV": 0.1, "free_energy_of_adsorption_at_10_Pa_eV": {"rev-vdW-DF2": [-1.16, -0.93, -0.71], "r²SCAN+rVV10": [-1.06, -0.83, -0.6], "optB88-vdW": [-1.17, -0.95, -0.72], "RPBE": [-0.73, -0.51, -0.28]}, "log10_rate_constant_per_s": {"rev-vdW-DF2": [-8.1, -3.9, -1.1], "r²SCAN+rVV10": [-6.9, -3.0, -0.3], "optB88-vdW": [-8.2, -4.0, -1.1], "RPBE": [-3.5, -0.2, 2.1], "range": [4.7, 3.8, 3.2], "range_without_RPBE": [1.3, 1.0, 0.8]}}, "in_rev-vdW-DF2": {"bonded": "C to 2 Sc", "bonds_to_the_slab_Å": {"C1–Sc(s)": [2.44, 2.45]}, "own_bonds_Å": {"C1–H2": 1.11, "C1–H3": 1.1, "C1–H4": 1.12}, "bader_charge_e": -0.67, "bader_charges_e": {"C1": -0.53, "H2": -0.05, "H3": -0.03, "H4": -0.05}, "work_function_eV": {"clean": 2.93, "with_it": 3.07}, "d_band_centre_of_the_bonded_atoms_when_clean_eV": 1.38, "largest_move_of_a_slab_atom_Å": 0.27, "wavenumbers_cm-1": "91 144 215 315 415 546 1144 1367 1385 2811 2855 2946", "structure_Å": "C1 0.00 0.00 1.99; H2 0.13 1.04 2.36; H3 0.70 -0.64 2.55; H4 -1.03 -0.23 2.36; Sc(s) 1.15 1.13 0.14; Sc(s) -1.03 -1.24 0.15"}, "run_times": ["a search for a fragment's poses with the learned potential PET-MAD (68 atoms): 67 s on 16 vCPUs (AMD EPYC).", "relaxations with a learned potential, and not DFT (68 atoms): 9 s on one shared H100.", "rev-vdW-DF2 relaxation of a slab, 4 runs (64 to 68 atoms): 41 to 333 s each on 16 vCPUs (AMD EPYC, Intel Xeon).", "rev-vdW-DF2 single point on a slab, with a search for lower electronic states, 3 runs (64 to 68 atoms): 38 to 219 s each on 16 vCPUs (AMD EPYC, Intel Xeon).", "r²SCAN+rVV10 single point on a slab, with a search for lower electronic states, 2 runs (64 to 68 atoms): 267 to 385 s each on 16 vCPUs (Intel Xeon).", "optB88-vdW single point on a slab, with a search for lower electronic states, 2 runs (64 to 68 atoms): 45 to 47 s each on 16 vCPUs (AMD EPYC, Intel Xeon).", "RPBE single point on a slab, with a search for lower electronic states, 2 runs (64 to 68 atoms): 54 to 60 s each on 16 vCPUs (Intel Xeon).", "rev-vdW-DF2 force constants of an adsorbate by finite differences in the DFT code (68 atoms): 495 s on 16 vCPUs (AMD EPYC)."]}